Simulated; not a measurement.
{"formula": "NaSm3GeS7", "space_group": "P6_3", "property": "lattice thermal conductivity", "of": {"temperature_K": 300}, "method": {"name": "the phonons' Boltzmann equation with three-phonon, four-phonon and isotope scattering, and wave-like tunnelling between branches, on forces from r²SCAN", "program": "Our DFT code, phono3py 4.13 and FourPhonon 1.3, with our own scripts for the force constants", "known_error": "In our test of r²SCAN near 300 K on 44 crystals that are bonded in three dimensions, it lay typically 13% above single crystals' measured values and 50% above polycrystals', and one in ten was off by a factor of 2."}, "notes": ["The crystal is taken as perfectly ordered, and any mixing of its elements on one kind of site, as in a solid solution, would usually lower the conductivity, and greatly if their masses differ widely.", "The conductivity is a mean over directions, for the perfect lattice as it is at 0 K, whether or not that survives to this temperature.", "The force constants were fitted to the forces in 58 randomly displaced supercells, with Born charges found by perturbation theory in our DFT code with r²SCAN.", "The strongest bonds set the cubic forces' share, which says little of a loosely held atom.", "The carriers' medians are weighted by the heat that each mode carries, and that of the free path needn't be the product of the other two. These medians follow whichever modes still carry the heat, so more scattering can raise them.", "Branches are counted from the lowest at each wavevector.", "The phonons' mesh has 275 wavevectors, and a listed mode's share of the heat is that of all its equivalent wavevectors together. The modes nearest Γ also stand for the longer waves that the mesh misses, so their shares, and those of the lowest frequencies, depend on the mesh.", "Tunnelling between branches is in the conductivity, and is left out of the shares of the heat and of the medians.", "The 4f levels of Sm, which scatter phonons and hold heat in a real crystal, are left out.", "An element's sites are numbered in the order in which the structure lists them.", "Wavevectors q are in the reciprocal axes of the conventional cell.", "Our tests of these vibrations against measurement had no crystal with a partly filled 4f shell in the core.", "The remaining notes are on the crystal's structure and ground state.", "Sm is calculated as trivalent, with its 4f electrons held in the core, so their moment and levels are left out. Its PAW file is pslibrary's, regenerated with an added f projector that was set by agreement with VASP.", "Sm's empty 4f level may really lie below the conduction band, and narrow the gap.", "The gap in r²SCAN is usually too narrow, unless a real 4f level lies inside it."], "values": {"conductivity_W_per_m_K": 2.1, "conductivity_by_axis_W_per_m_K": {"a": 1.9, "b": 1.9, "c": 2.5}, "isotopically_pure_conductivity_W_per_m_K": 2.1, "conductivity_in_100_nm_grains_W_per_m_K": 1.4, "conductivity_by_axis_within_one_100_nm_grain_W_per_m_K": {"a": 1.2, "b": 1.2, "c": 1.8}, "frequency_below_which_heat_is_carried_in_100_nm_grains_cm-1": {"50%": 45, "90%": 126}, "percent_of_heat_by_the_lowest_three_branches_in_100_nm_grains": 68, "lattice_thermal_diffusivity_mm2_per_s": 1.2, "isochoric_heat_capacity_MJ_per_m3_K": 1.75, "heat_carriers": {"median_free_path_nm": 44, "median_speed_km_per_s": 2.6, "median_lifetime_ps": 15, "percent_of_heat_capacity_that_carries_half_the_heat": 0.43}, "frequency_below_which_heat_is_carried_cm-1": {"50%": 38, "90%": 87}, "percent_of_heat_by_frequency_cm-1": {"0 to 40": 52, "40 to 60": 26, "60 to 80": 10, "80 to 100": 3, "100 to 120": 2, "120 to 140": 1, "140 to 160": 2, "over 160": 4}, "percent_of_heat_by_branch": {"1": 26, "2": 26, "3": 26, "4": 4, "5": 2, "6": 1, "7 to 72": 14}, "modes_that_carry_the_most_heat": [{"branch": 3, "at": "q = (1/5, 0, 0)", "equivalent_wavevectors": 6, "frequency_cm-1": 36, "speed_km_per_s": 4.4, "lifetime_ps": 27, "percent_of_heat": 9.6}, {"branch": 3, "at": "q = (1/5, 0, 1/11)", "equivalent_wavevectors": 12, "frequency_cm-1": 45, "speed_km_per_s": 4.5, "lifetime_ps": 15, "percent_of_heat": 9.2}, {"branch": 2, "at": "q = (1/5, 0, 1/11)", "equivalent_wavevectors": 12, "frequency_cm-1": 26, "speed_km_per_s": 2.6, "lifetime_ps": 26, "percent_of_heat": 5.4}, {"branch": 1, "at": "q = (1/5, 0, 1/11)", "equivalent_wavevectors": 12, "frequency_cm-1": 22, "speed_km_per_s": 2.4, "lifetime_ps": 31, "percent_of_heat": 5.3}, {"branch": 1, "at": "q = (1/5, 0, 0)", "equivalent_wavevectors": 6, "frequency_cm-1": 21, "speed_km_per_s": 2.6, "lifetime_ps": 38, "percent_of_heat": 4.9}, {"branch": 2, "at": "q = (1/5, 0, 0)", "equivalent_wavevectors": 6, "frequency_cm-1": 23, "speed_km_per_s": 2.9, "lifetime_ps": 31, "percent_of_heat": 4.9}, {"branch": 3, "at": "q = (0, 0, 1/11)", "equivalent_wavevectors": 2, "frequency_cm-1": 23, "speed_km_per_s": 4.4, "lifetime_ps": 58, "percent_of_heat": 4.7}, {"branch": 1, "at": "q = (1/5, 0, 2/11)", "equivalent_wavevectors": 12, "frequency_cm-1": 30, "speed_km_per_s": 2.4, "lifetime_ps": 19, "percent_of_heat": 2.4}], "heat_capacity_weighted_anharmonic_linewidth_percent_of_frequency": 1.8, "cubic_forces_at_classical_thermal_displacements_percent_of_harmonic": 17, "four_phonon_percent_of_heat_carrying_phonons_scattering": 6, "tunnelling_percent_of_conductivity": 10}, "structure": {"cell": {"a": 10.135, "c": 5.831}, "sites": [["Na", "2a", 0, 0, 0], ["Sm", "6c", 0.1298, 0.361, 0.2769], ["Ge", "2b", "1/3", "2/3", 0.8605], ["S", "2b", "1/3", "2/3", 0.4856], ["S", "6c", 0.0951, 0.2595, 0.7474], ["S", "6c", 0.1046, 0.5849, 0.017]], "relaxed_in": "r²SCAN", "starting_structure": "a calculated one from the Materials Project"}, "ground_state": {"method": "r²SCAN", "program": "our DFT code", "energy_above_hull_meV_per_atom": 18, "magnetic_order_without_4f_moments": "none"}, "notes_on_the_results": {"notes": ["The conductivity would be 6% higher without four-phonon scattering, and unchanged in the relaxation-time approximation.", "Our own correction for the longest sound waves, which phono3py's mesh samples poorly, gives 17% of the conductivity.", "The grains' walls are taken to scatter every phonon. The conductivity in grains includes 0.22 W/(m K) of tunnelling, which was calculated again with the walls' scattering added to the modes' widths. The values by axis within one grain include tunnelling.", "Tunnelling isn't calculated again for the mean values without four-phonon scattering and with one isotope of each element, but is held at 0.22 W/(m K).", "By the fitted force constants, the lowest optical mode at Γ is 51 cm⁻¹, moving the atoms mostly perpendicular to c, with 84% of its kinetic energy on Sm and 15% on S (11% on S2); and the lowest mode of the waves that double the cell, at M, is 44 cm⁻¹, moving the atoms mostly perpendicular to c, with 71% of its kinetic energy on Sm and 21% on S (12% on S2). A mode can be low because its atoms are heavy, so these shares needn't show which atom is held most loosely.", "A separate calculation of its harmonic spectrum, by frozen waves, found no imaginary mode at its own wavevectors."]}, "run_times": {"this_property": ["Drawing of randomly displaced supercells: 2 s on 4 vCPUs (Intel Xeon).", "Our DFT code, r²SCAN single point, 62 runs: from 12 s (72 atoms, 3 k-points) to 75 s (120 atoms, 2×2×2 k-mesh) on 16 vCPUs (AMD EPYC), summing to 27 min.", "Our DFT code, r²SCAN DFPT permittivity and Born charges with their ground state (24 atoms, 45 k-points, 288-point k-mesh for the field's response in a reduced basis): 7.1 min on 16 vCPUs (AMD EPYC).", "phono3py and FourPhonon, phonon Boltzmann transport with three-phonon scattering and randomly sampled four-phonon processes, after a fit of force constants to given forces (24 atoms, 275 three-phonon q-points): 3.9 min on 16 vCPUs (AMD EPYC).", "Together these used 10 vCPU-hours."]}}